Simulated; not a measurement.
{"material": "HfO2 with Y on 6.25% of the cation sites, Gd on 6.25% of the cation sites and compensating vacancies on 3.12% of the O sites, stress-free", "series": ["HfO2 with 2 X on cation sites, 2 Gd on cation sites and 2 anion vacancies, in a cell of 32 formula units, stress-free: the element X changes", "Fluorite oxides with 2 Y on cation sites, 2 Gd on cation sites and 2 anion vacancies, in a cell of 32 formula units, stress-free: the host changes", "HfO2 with n Y on cation sites, n Gd on cation sites and n anion vacancies, in a cell of 32 formula units, stress-free: the number n changes", "HfO2 with 2 Y on cation sites, 2 X on cation sites and 2 anion vacancies, in a cell of 32 formula units, stress-free: the element X changes"], "method": "Plane-wave PAW DFT in our DFT code, with static nuclei, in a neutral periodic cell of 32 formula units, Hf28Y2Gd2O62. Structures were searched with the learned potential PET-MAD, which also proposed the steps, and relaxed on r²SCAN+rVV10's forces at the k-point (¼, ¼, ¼). Values in r²SCAN, PBEsol and LDA are each relaxed again in that functional, on its own lattice, and HSE06's are single points on the r²SCAN+rVV10 structures. Energies, gaps and charges are taken on four k-points that include Γ, after a search for lower electronic states, which also tries spin in the main method, and in the others if the gap is narrow. A gap is between the last filled and the first empty level there, a defect's included. The smooth cutoff is centred at 570 eV, or 510 eV in HSE06. The cell's edges are free and its angles held. The polar phase's long axis is a, its polar and spacer layers alternate along b, and its polar axis is c. Space groups are those of the pure oxides. The starting state was tested for a plateau by relaxing its atoms further, towards 0.001 eV/Å, and then its cell if they moved, and any fall of over 0.5 meV per formula unit was kept. The reversed states and any minimum on a route weren't tested so. The cations are in one fixed quasi-random arrangement. The 4f shell of Gd is held in the core. Coordinations are Hoppe's effective ones, with their weighted bond lengths. The dopants' and vacancies' sites aren't searched again in the reversed state, so it can differ in energy. Uniform reversal is a climbing elastic band on which the rows of anions along c are held in step, as is the ions' net shift along a and b. The atoms are otherwise free. A barrier is its top over the starting state. That top wasn't tested for a second unstable direction, so a lower way may lie beside it. The polarisation is half the charge that a reversal moves along c, by Berry phases. Those phases, and the images' and the reversed state's energies, are at (¼, ¼, ¼). The steepest slope is the field along c at which the band's own path would run downhill throughout. Nothing is relaxed in a field, so it only estimates the intrinsic coercive field. Real films switch by nuclei and moving walls, at lower fields. The free path holds no atoms, and its barrier depends on the cell's size. It was searched with PET-MAD, on which its way between the saddles rests. The other methods have only the saddle that is highest in the main one.", "known_errors": ["The checks against measurements give mean differences, for r²SCAN+rVV10 unless another method is named. Our marks were set beforehand. A value's is in brackets, and changes between compositions or stresses have to be within 50% of their size, with 80% going the right way.", "The polarisation by the tetragonal route, against spontaneous ones inferred from Y-doped HfO2 films: 12% off on 3 values (mark 20%). This met our marks.", "That polarisation, against √3 times the remanent one of (111) HfO2 films with Ce, Y or Zr: 2.1 times as large on 5 values (mark 20%); the changes are 46% off; 2 of 2 go the right way. This missed our marks. A remanent value counts only the part of a film that is polar and switches.", "The steepest slope of a uniform reversal's energy against its polarisation, on the route where it's least, against the coercive fields along c of (111) HfO2 films with Ce, Y or Zr: 7.7 times as large on 5 values (mark 50%). This missed our marks. Films switch by nuclei and moving walls.", "Barriers have no measured values. Other dopants weren't checked, nor the effects of vacancies or strain.", "VASP's r²SCAN+rVV10 differs by 4% on 22 barriers (of 74 meV per formula unit on average).", "In undoped crystals, on 24 barriers (of 106 meV per formula unit on average), the differences from the RPA are 5% for r²SCAN+rVV10, 7% for r²SCAN, 5% for PBEsol, 9% for LDA and 12% for HSE06.", "The free path is searched twice, the second time harder, and the lower sound one is kept. ", "Our DFT code warns that the Berry phases' mesh is coarse, but 2×2×4 k-points changed 15 polarisations by 0.3% at most.", "Another quasi-random arrangement of the dopants changed 48 uniform barriers by 11% on average, and 37 meV per formula unit at most."], "doubts": ["Some of these results are doubtful; see the notes after them."], "starting_state": {"r²SCAN+rVV10": {"a_b_c_A": [5.252, 5.06, 5.113], "volume_per_cation_site_A3": 33.97, "by_element": {"Y": {"coordination": 6.8, "bond_A": 2.287, "bader_charge_e": 2.25}, "Hf": {"coordination": 6.5, "bond_A": 2.124, "bader_charge_e": 2.72}, "Gd": {"coordination": 6.8, "bond_A": 2.314, "bader_charge_e": 2.2}, "O": {"coordination": 3.3, "bond_A": 2.137, "bader_charge_e": -1.37}}, "mean_anion_shifts_from_fluorite_A": {"tetragonal_along_a": 0.312, "polar_along_c": 0.246, "antipolar_along_c": 0.245}}, "gap_eV": {"r²SCAN+rVV10": 4.2, "HSE06": 5.34}}, "uniform_reversal": {"by the tetragonal structure": {"motion": "The threefold oxygens go back through their fluorite sites, and the same layers end polar.", "barrier_meV_per_formula_unit": {"r²SCAN+rVV10": 42.3, "r²SCAN": 44.8, "PBEsol": 38.7, "HSE06": 39.8}, "polarisation_uC_per_cm2": {"r²SCAN+rVV10": 37.8, "r²SCAN": 36.9, "PBEsol": 38.2}, "steepest_slope_as_a_field_there_and_back_MV_per_cm": {"r²SCAN+rVV10": [9.5, 2.8], "r²SCAN": [10.2, 3.3], "PBEsol": [8.8, 2.7]}, "reversed_state's_energy_meV_per_formula_unit": {"r²SCAN+rVV10": 37.1, "r²SCAN": 37.2, "PBEsol": 33.8}, "r²SCAN+rVV10": {"band": "It began as a straight one by the undistorted tetragonal structure, since a band by way of the relaxed tetragonal minimum was higher.", "anions'_mean_travel_against_the_cations_A": 0.417, "effective_charge_of_an_anion_over_that_travel_e": -1.99, "images": {"charge_switched_uC_per_cm2": [0.0, 4.4, 9.5, 15.3, 21.8, 28.4, 34.9, 42.5, 50.4, 57.6, 62.8, 70.3, 75.6], "energy_meV_per_formula_unit": [0.0, 4.1, 13.6, 24.6, 31.7, 32.4, 29.6, 29.5, 35.2, 40.9, 42.1, 39.5, 37.1], "largest_force_left_eV_per_A": 0.07}}, "top": {"r²SCAN+rVV10": {"a_b_c_A": [5.206, 5.094, 5.098], "volume_per_cation_site_A3": 33.8, "by_element": {"Y": {"coordination": 7.0, "bond_A": 2.291, "bader_charge_e": 2.25}, "Hf": {"coordination": 6.5, "bond_A": 2.13, "bader_charge_e": 2.73}, "Gd": {"coordination": 7.0, "bond_A": 2.31, "bader_charge_e": 2.21}, "O": {"coordination": 3.3, "bond_A": 2.144, "bader_charge_e": -1.38}}, "mean_anion_shifts_from_fluorite_A": {"tetragonal_along_a": 0.244, "polar_along_c": -0.096, "antipolar_along_c": -0.088}}, "gap_eV": {"r²SCAN+rVV10": 4.44, "HSE06": 5.57}}}, "with the layers changing roles": {"motion": "The spacer layers turn polar as the polar ones turn into spacers. Halfway is the Pbcn structure, or the tetragonal one where the antipolar shift vanishes.", "barrier_meV_per_formula_unit": {"r²SCAN+rVV10": 47.7, "r²SCAN": 47.8, "PBEsol": 44.8, "HSE06": 44.3}, "polarisation_uC_per_cm2": {"r²SCAN+rVV10": 43.1, "r²SCAN": 41.3, "PBEsol": 42.6, "LDA": 43.5}, "steepest_slope_as_a_field_there_and_back_MV_per_cm": {"LDA": [7.8, 2.2]}, "reversed_state's_energy_meV_per_formula_unit": {"r²SCAN+rVV10": 39.8, "r²SCAN": 38.6, "PBEsol": 39.2, "LDA": 42.0}, "no_field": "In r²SCAN+rVV10, r²SCAN and PBEsol the band takes another way, or is too irregular for one.", "antipolar_shift_near_halfway_A": {"r²SCAN+rVV10": 0.05, "r²SCAN": 0.08, "PBEsol": 0.05, "LDA": 0.03}, "r²SCAN+rVV10": {"anions'_mean_travel_against_the_cations_A": 0.481, "effective_charge_of_an_anion_over_that_travel_e": -1.96, "images": {"charge_switched_uC_per_cm2": [0.0, 4.7, 5.9, 2.6, 6.5, 12.1, 18.2, 25.3, 33.6, 44.3, 54.5, 64.9, 69.0, 75.0, 80.8, 86.1], "energy_meV_per_formula_unit": [0.0, 3.8, 5.6, 1.9, 6.9, 17.1, 27.7, 34.2, 35.8, 37.0, 43.2, 47.6, 47.5, 45.7, 41.9, 39.8], "largest_force_left_eV_per_A": 0.07}}, "top": {"r²SCAN+rVV10": {"a_b_c_A": [5.218, 5.099, 5.097], "volume_per_cation_site_A3": 33.91, "by_element": {"Y": {"coordination": 6.9, "bond_A": 2.279, "bader_charge_e": 2.25}, "Hf": {"coordination": 6.4, "bond_A": 2.125, "bader_charge_e": 2.73}, "Gd": {"coordination": 6.8, "bond_A": 2.327, "bader_charge_e": 2.2}, "O": {"coordination": 3.3, "bond_A": 2.141, "bader_charge_e": -1.38}}, "mean_anion_shifts_from_fluorite_A": {"tetragonal_along_a": 0.26, "polar_along_c": -0.109, "antipolar_along_c": 0.12}}, "gap_eV": {"r²SCAN+rVV10": 4.44, "HSE06": 5.57}}}, "across the cation planes": {"motion": "The threefold oxygens go on through a plane of cations, by the Pbcm structure. That moves charge the opposite way to the other two routes.", "barrier_meV_per_formula_unit": {"r²SCAN+rVV10": 181.4, "r²SCAN": 190.1, "PBEsol": 176.8, "LDA": 177.1, "HSE06": 204.7}, "polarisation_uC_per_cm2": {"r²SCAN+rVV10": 69.5, "r²SCAN": 70.1, "PBEsol": 69.5, "LDA": 70.3}, "steepest_slope_as_a_field_there_and_back_MV_per_cm": {"r²SCAN+rVV10": [22.2, 30.1], "r²SCAN": [23.7, 30.6], "PBEsol": [23.3, 29.4], "LDA": [23.5, 29.1]}, "reversed_state's_energy_meV_per_formula_unit": {"r²SCAN+rVV10": 23.1, "r²SCAN": 23.9, "PBEsol": 21.4, "LDA": 21.1}, "r²SCAN+rVV10": {"anions'_mean_travel_against_the_cations_A": 0.753, "effective_charge_of_an_anion_over_that_travel_e": -2.02, "images": {"charge_switched_uC_per_cm2": [0.0, 7.1, 16.2, 28.9, 44.1, 65.9, 89.1, 109.5, 122.1, 130.9, 139.0], "energy_meV_per_formula_unit": [0.0, 10.5, 49.3, 105.3, 156.4, 181.3, 162.5, 124.5, 96.7, 42.9, 23.1], "largest_force_left_eV_per_A": 0.07}}, "top": {"r²SCAN+rVV10": {"a_b_c_A": [5.276, 5.004, 5.066], "volume_per_cation_site_A3": 33.43, "by_element": {"Y": {"coordination": 6.6, "bond_A": 2.294, "bader_charge_e": 2.24}, "Hf": {"coordination": 6.2, "bond_A": 2.115, "bader_charge_e": 2.71}, "Gd": {"coordination": 6.4, "bond_A": 2.301, "bader_charge_e": 2.2}, "O": {"coordination": 3.1, "bond_A": 2.119, "bader_charge_e": -1.36}}, "mean_anion_shifts_from_fluorite_A": {"tetragonal_along_a": 0.342, "polar_along_c": 0.599, "antipolar_along_c": 0.598}}, "gap_eV": {"r²SCAN+rVV10": 3.76, "HSE06": 4.85}}}}, "easiest_uniform_route": {"r²SCAN+rVV10": "by the tetragonal structure", "r²SCAN": "by the tetragonal structure", "PBEsol": "by the tetragonal structure", "HSE06": "by the tetragonal structure"}, "lowest_free_path_found": {"search": "PET-MAD relaxed 14 paths, towards 3 reversed states. The one that was kept, by its r²SCAN+rVV10 top, began as the route by the tetragonal structure, taken as a moving front. It has 2 high summits in PET-MAD, of which r²SCAN+rVV10 refined 1.", "barrier_meV_per_formula_unit": {"r²SCAN+rVV10": 37.5, "r²SCAN": 38.1, "PBEsol": 34.5, "HSE06": 34.6}, "r²SCAN+rVV10": {"barrier_eV_per_cell": 1.2, "barrier_over_the_lowest_uniform_one": 0.89, "rows_of_oxygen_at_the_top": {"under a fifth of the way": 0, "on their way": 1, "over four fifths of the way": 7}}, "top": {"r²SCAN+rVV10": {"a_b_c_A": [5.222, 5.089, 5.103], "volume_per_cation_site_A3": 33.9, "by_element": {"Y": {"coordination": 6.8, "bond_A": 2.279, "bader_charge_e": 2.25}, "Hf": {"coordination": 6.5, "bond_A": 2.128, "bader_charge_e": 2.73}, "Gd": {"coordination": 6.9, "bond_A": 2.312, "bader_charge_e": 2.21}, "O": {"coordination": 3.3, "bond_A": 2.142, "bader_charge_e": -1.38}}, "mean_anion_shifts_from_fluorite_A": {"tetragonal_along_a": 0.265, "polar_along_c": -0.132, "antipolar_along_c": -0.124}}, "gap_eV": {"r²SCAN+rVV10": 4.48, "HSE06": 5.61}}}, "changes": {"from": "HfO2, stress-free", "the barrier to uniform reversal by the tetragonal structure, in meV per formula unit": {"r²SCAN+rVV10": -43.3, "r²SCAN": -39.8, "PBEsol": -41.1, "HSE06": -40.4, "methods_agree_on_the_sign": "yes among these, but there is no value in LDA"}, "the barrier to uniform reversal with the layers changing roles, in meV per formula unit": "Not compared, as the two cases' bands pass by different structures halfway.", "the barrier to uniform reversal across the cation planes, in meV per formula unit": {"r²SCAN+rVV10": 13.7, "r²SCAN": 8.1, "PBEsol": 6.3, "LDA": 10.9, "HSE06": 4.6, "methods_agree_on_the_sign": "yes"}, "the barrier on the lowest free path found, in meV per formula unit": {"methods_agree_on_the_sign": "yes among these, but there is no value in LDA", "note": "The two paths lead to different reversed states, by different routes, which the methods can rank differently."}, "the polarisation that reverses by the tetragonal structure, in μC/cm²": {"r²SCAN+rVV10": -16.1, "r²SCAN": -15.3, "PBEsol": -16.2, "methods_agree_on_the_sign": "yes among these, but there is no value in LDA"}, "the polarisation that reverses across the cation planes, in μC/cm²": {"r²SCAN+rVV10": 1.3, "r²SCAN": 0.8, "PBEsol": 1.8, "LDA": 2.9, "methods_agree_on_the_sign": "yes"}}, "r²SCAN+rVV10_structure_at_the_top_by_the_tetragonal_structure": {"cell_A": [[10.413, 0.0, 0.0], [0.0, 10.187, 0.0], [0.0, 0.0, 10.197]], "fractional_positions": {"Y": "0.9860 0.0068 0.0221; 0.4981 0.4994 0.5163", "Hf": "0.9959 0.0039 0.5253; 0.0108 0.2516 0.2767; 0.0021 0.2576 0.7704; 0.9919 0.5106 0.0261; 0.9897 0.5072 0.5266; 0.0162 0.7510 0.2734; 0.0063 0.7402 0.7784; 0.2376 0.0055 0.2631; 0.2484 0.9989 0.7731; 0.2320 0.2402 0.0030; 0.2431 0.2432 0.5228; 0.2558 0.5069 0.7736; 0.2510 0.7565 0.0226; 0.2388 0.7407 0.5314; 0.4921 0.0098 0.0238; 0.4990 0.0164 0.5371; 0.5137 0.2360 0.2776; 0.4974 0.2558 0.7785; 0.5172 0.5066 0.0069; 0.5167 0.7343 0.2517; 0.7666 0.0105 0.2802; 0.7644 0.0061 0.7674; 0.7350 0.2465 0.0302; 0.7408 0.2485 0.5299; 0.7663 0.5133 0.2753; 0.7579 0.5105 0.7733; 0.7424 0.7639 0.0093; 0.7350 0.7477 0.5171", "Gd": "0.2518 0.5102 0.2760; 0.4952 0.7552 0.7664", "O": "0.1369 0.1331 0.1454; 0.1061 0.1150 0.3925; 0.1464 0.1109 0.6408; 0.1077 0.1270 0.8887; 0.1109 0.3772 0.1267; 0.1560 0.3511 0.3849; 0.0876 0.3563 0.6199; 0.1551 0.3632 0.8693; 0.1423 0.6381 0.1417; 0.1096 0.6244 0.4043; 0.1319 0.6102 0.6511; 0.1111 0.6175 0.8977; 0.1106 0.8796 0.1424; 0.1728 0.8678 0.3892; 0.0874 0.8592 0.6328; 0.1483 0.8624 0.8821; 0.3839 0.1463 0.1437; 0.3629 0.0938 0.4014; 0.3956 0.1310 0.6558; 0.3500 0.1236 0.8944; 0.4019 0.3645 0.3677; 0.3406 0.3714 0.6438; 0.3962 0.3744 0.9093; 0.4054 0.6027 0.1403; 0.3713 0.6764 0.3906; 0.3709 0.6230 0.6416; 0.3573 0.6234 0.9007; 0.3585 0.8713 0.1760; 0.3426 0.8882 0.6304; 0.3837 0.8842 0.9121; 0.6382 0.1077 0.1522; 0.6150 0.1180 0.4063; 0.6403 0.1145 0.6517; 0.5943 0.1375 0.9082; 0.5733 0.3550 0.1288; 0.6676 0.3604 0.3762; 0.5975 0.3551 0.6400; 0.6545 0.3792 0.8884; 0.6539 0.6188 0.1373; 0.6211 0.6175 0.3827; 0.6472 0.6173 0.6399; 0.6202 0.6262 0.8917; 0.5826 0.8499 0.1017; 0.6473 0.8652 0.3573; 0.5905 0.8616 0.6031; 0.6495 0.8887 0.8740; 0.8809 0.1500 0.1525; 0.8627 0.1456 0.4009; 0.8960 0.1365 0.6463; 0.8463 0.1441 0.8917; 0.8349 0.4002 0.1167; 0.9191 0.4064 0.3654; 0.8421 0.3935 0.6238; 0.9128 0.3995 0.8709; 0.9015 0.6394 0.1498; 0.8643 0.6466 0.3954; 0.8894 0.6404 0.6452; 0.8616 0.6350 0.8978; 0.8324 0.8921 0.1293; 0.9209 0.9027 0.3656; 0.8339 0.9007 0.6080; 0.8947 0.8808 0.8674"}}, "notes_on_the_results": {"doubts": ["In LDA, the reversed state of the route by the tetragonal structure relaxed to a structure nearer to the tetragonal phase. It ended 0.26 Å rms from the pure tetragonal phase, with 1 atom over 0.7 Å from its sites, and 17% of the way to the monoclinic phase.", "In LDA no saddle was found near the free path's top, so it has no value there."]}, "run_times": ["tighter r²SCAN+rVV10 relaxations of the phases in our DFT code, 12 runs (94 atoms): 57 to 772 s each on 8 vCPUs (AMD EPYC, Intel Xeon).", "one route's r²SCAN+rVV10 relaxations and elastic bands in our DFT code, with starts and steps from PET-MAD, 4 runs (94 atoms): 954 to 4,462 s each on 8 vCPUs (Intel Xeon).", "a search for paths with PET-MAD, and its r²SCAN+rVV10 saddles in our DFT code, 2 runs (94 atoms): 1,144 to 2,742 s each on 16 vCPUs (Intel Xeon).", "r²SCAN+rVV10 single points in our DFT code, with a search for lower electronic states and Bader charges (94 atoms): 2,792 s on 8 vCPUs (Intel Xeon).", "the phases, bands and saddle relaxed again in r²SCAN, in our DFT code, with steps from PET-MAD (94 atoms): 2,748 s on 8 vCPUs (AMD EPYC).", "tighter r²SCAN relaxations of the phases in our DFT code (94 atoms): 287 s on 8 vCPUs (AMD EPYC).", "r²SCAN single points in our DFT code, with a search for lower electronic states (94 atoms): 1,011 s on 8 vCPUs (AMD EPYC 9755).", "the phases, bands and saddle relaxed again in PBEsol, in our DFT code, with steps from PET-MAD (94 atoms): 1,973 s on 8 vCPUs (AMD EPYC).", "tighter PBEsol relaxations of the phases in our DFT code (94 atoms): 386 s on 8 vCPUs (Intel Xeon).", "PBEsol single points in our DFT code, with a search for lower electronic states (94 atoms): 926 s on 8 vCPUs (Intel Xeon).", "the phases, bands and saddle relaxed again in LDA, in our DFT code, with steps from PET-MAD (94 atoms): 2,127 s on 8 vCPUs (AMD EPYC).", "tighter LDA relaxations of the phases in our DFT code (94 atoms): 314 s on 8 vCPUs (Intel Xeon).", "LDA single points in our DFT code, with a search for lower electronic states (94 atoms): 1,723 s on 8 vCPUs (Intel Xeon).", "HSE06 single points in our DFT code, with a search for lower electronic states, 2 runs (94 atoms): 16 to 77 s each on one H100.", "r²SCAN+rVV10 single points in our DFT code, with a search for lower electronic states and Berry phases (94 atoms): 4,393 s on 8 vCPUs (Intel Xeon).", "r²SCAN single points in our DFT code, with a search for lower electronic states and Berry phases (94 atoms): 8,060 s on 8 vCPUs (Intel Xeon).", "PBEsol single points in our DFT code, with a search for lower electronic states and Berry phases (94 atoms): 2,478 s on 8 vCPUs (Intel Xeon).", "LDA single points in our DFT code, with a search for lower electronic states and Berry phases (94 atoms): 1,710 s on 8 vCPUs (Intel Xeon).", "r²SCAN+rVV10 single points in our DFT code, with a search for lower electronic states, 2 runs (94 atoms): 312 to 419 s each on 8 vCPUs (Intel Xeon)."]}